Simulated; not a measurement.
{"formula": "Co2GaAl", "space_group": "P4/mmm", "property": "vacancy", "of": {"defect": "Co vacancy", "charge": 0}, "method": {"name": "r²SCAN supercell, relaxed in a fixed cell", "program": "dft", "known_error": "In 25 pure metals the vacancy's energy was 0.3 eV from the measured one on average and up to 1.1 eV off; no alloy or metallic compound was checked, and of magnetic compounds only two oxides, whose O vacancies were 0.3 and 0.9 eV too high."}, "notes": ["It is in an antiferromagnetic supercell of 64 atoms that repeats every 9.9 Å.", "In the compound the chemical potential of Co is at most its element's, and wherever it is lower, the vacancy costs less by as much.", "The remaining notes are on the crystal's structure and ground state.", "r²SCAN puts the magnetic metals Cr, Fe and Co too low in energy beside many of their compounds, so one that has been made can seem unstable, most of all where that element is among its competing phases.", "r²SCAN can give a metal moments that are too large, or that the real one lacks, and can choose the wrong order."], "values": {"formation_energy_with_its_atom_put_in_its_element_eV": 0.69, "the_same_with_no_atom_moved_eV": 0.91, "element_as": "ferromagnetic fcc Co (space group Fm-3m, lower in r²SCAN than its usual form)", "change_of_net_moment_muB": 2.0}, "structure": {"cell": {"a": 3.973, "c": 2.919}, "sites": [["Co", "2e", 0, 0.5, 0.5], ["Ga", "1a", 0, 0, 0], ["Al", "1c", 0.5, 0.5, 0]], "relaxed_in": "r²SCAN", "starting_structure": "a calculated one from the Alexandria database"}, "ground_state": {"method": "r²SCAN", "program": "dft", "energy_above_hull_meV_per_atom": 2, "magnetic_order": "antiferromagnetic"}, "notes_on_the_results": {"notes": ["Relaxing moves the nearest atoms: 4 Ga by 0.09 Å inwards; 4 Al by 0.07 Å inwards; 6 Co by 0.04 Å outwards.", "A learned potential (PET-OMat) gave DFT its first guess, and found no other low minimum by pushing the atoms around this vacancy."]}, "run_times": {"this_property": ["The learned potential PET-OMat, relaxations of a supercell with a vacancy (63 atoms, 1 defect position): 23 s on 16 vCPUs (Intel Xeon).", "r²SCAN relaxation in a fixed cell, 2 runs (3×3×3 k-mesh, spin-polarised): 77 s (64 atoms, 4 steps) and 79 s (63 atoms, 3 steps) on 16 vCPUs (Intel Xeon).", "r²SCAN single point, 2 runs (4 atoms, spin-polarised): 11 s (432 k-points) and 42 s (3,072 k-points) on 4 vCPUs (Intel Xeon).", "r²SCAN single point, 2 runs (63 atoms, spin-polarised): 85 s (3×3×3 k-mesh) and 7.3 min (192 k-points) on 16 vCPUs (Intel Xeon).", "Together these used 3.2 vCPU-hours.", "Its runs, timed or not, include those on the perfect crystal, but not any shared ones behind its element's energy."]}}